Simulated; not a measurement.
{"fragment": "TaNF3", "formula": "TaNF3", "face": "ε-TaN(10-11)", "about": "Part of a network of reactions for the thermal atomic layer deposition of TaN on itself. The slab was cut from the crystal at rev-vdW-DF2's lattice (a = 5.210, c = 2.913 Å), and is 9.2 Å thick, with its lowest 58% of atoms held and N outermost. In rev-vdW-DF2 it had the lowest surface energy of 12 endings with the film's own formula, of 4 low-index faces that aren't polar, each in its smallest cell. In rev-vdW-DF2's tests of this slab with Cl, CO and an adatom, a finer k-mesh than the energies' moved an energy of adsorption by up to 0.02 eV (0.7%), a wider cell (where the site was the same) by 0.006 eV (0.3%), and more held layers by 0.03 eV (1.1%), where the percentages are of those energies' mean size. Vibrations are taken on a rigid slab, so by the reduced mass the stretch of a bond to one of its N, other than H's, can be a quarter or more too low. The film is taken to be this form of the crystal, though it may grow in another, or be amorphous.", "method": "Plane-wave PAW DFT. rev-vdW-DF2 made the structures and vibrations, from starts that learned potentials proposed, and r²SCAN+rVV10, optB88-vdW and RPBE are single points on those structures. optB88-vdW is close kin to rev-vdW-DF2, so their agreement shows little, and RPBE has no dispersion, so it binds large fragments too weakly. A star marks what is adsorbed. Each fragment is alone in its cell on a clean face, where a film that grows is crowded and rough. Energies are electronic, with no zero-point energy unless they say so. The slab is Ta48N48, with its lowest 56 atoms held, in a cell of 1.12 nm² by 25 Å, with a dipole correction. Its k-mesh is 2×2 shifted for structures and 3×3 shifted for energies, which are extrapolated from a Gaussian smearing of 0.2 eV. Each energy had a search for lower electronic states. rev-vdW-DF2's also tested for a magnet, and the other methods have spin only where it found one. Free molecules and solids were relaxed in rev-vdW-DF2 too, in cells and meshes of their own, and each method has one cutoff for them and the slab. Atoms count as bonded within 1.22 times the sum of their covalent radii plus 0.1 Å, and hollows of different stacking aren't told apart. Wavenumbers are with the slab held still, so by the reduced mass the stretch of a bond to one of its atoms is too low, by up to about half where that atom is much the lighter.", "search": "The learned potential PET-MAD relaxed 112 starts, which were made by docking it at random sites. It then tried 96 changes to the lowest. Another learned potential relaxed 144 more starts. DFT relaxed 3 of the proposed structures.", "known_errors": ["Against 9 binding energies of H, O and small molecules on Ru, Rh and Ir, derived from measurements, the mean absolute error was 0.33 eV (29% of the mean size) in rev-vdW-DF2, 0.49 (43%) in r²SCAN+rVV10, 0.33 (29%) in optB88-vdW and 0.29 (25%) in RPBE. In rev-vdW-DF2, all of them were too strong. RPBE's error is mostly that of NH₃ and two alkanes, which it binds too weakly or not at all. In rev-vdW-DF2, 7 differences between them of over 0.2 eV (0.61 on average) were 25% off, and 100% had the right sign. So rev-vdW-DF2 missed our pass mark (0.2 eV and 25%, with differences under 50% off and 85% right in sign). Trends between faces are barely tested. No measured case had a halogen, a precursor or a large ligand, or was on Mo or a compound.", "In all 26 whole reactions that were checked against tabulated enthalpies (of metal halides, carbonyls and RuO₄), all four methods put the way from the gaseous precursor to the film too far uphill, by a mean 1.6 to 1.9 eV a molecule (47% to 57% of the mean size). Their spread doesn't show this error, and how it's shared among the steps is unknown.", "A random 75 early fragments were searched again, about three times as hard and from another seed. In rev-vdW-DF2 that found a state over 0.1 eV lower (3% of a mean formation energy) in 6 of them, by at most 0.8 eV. The larger ones among them had had about 50 to 65 starts on PET-MAD, where later ones have 112."], "first_starts_that_became_something_else_on_PET-MAD": {"TaNF2* + F*": 27}, "formation_energy_eV": {"reaction": "Ta(solid) + 3 HF(g) + NH3(g) → TaNF3* + 3 H2(g)", "rev-vdW-DF2": -7.17, "r²SCAN+rVV10": -7.71, "optB88-vdW": -7.6, "RPBE": -5.84, "range": "1.87 eV, 26% of their mean size (0.54 eV without RPBE)", "signs": "agree"}, "in_rev-vdW-DF2": {"bonded": "Ta to 2 N and 4 Ta; F to 1 Ta (×2); N to 2 Ta", "bonds_to_the_slab_Å": {"Ta1–N(s)": [2.11, 2.21], "Ta1–Ta(s)": [2.73, 3.3, 3.46, 3.58], "F2–Ta(s)": [2.35], "F4–Ta(s)": [2.04], "N5–Ta(s)": [2.06, 2.18]}, "own_bonds_Å": {"Ta1–F2": 2.01, "Ta1–F3": 1.89, "Ta1–F4": 2.29, "Ta1–N5": 1.91}, "bader_charge_e": -0.93, "bader_charges_e": {"Ta1": 2.62, "F2": -0.72, "F3": -0.65, "F4": -0.75, "N5": -1.43}, "work_function_eV": {"clean": 4.28, "with_it": 4.85}, "d_band_centre_of_the_bonded_atoms_when_clean_eV": 0.92, "largest_move_of_a_slab_atom_Å": 0.15, "wavenumbers_cm-1": "84 103 108 137 147 160 211 228 274 390 416 459 476 633 753", "poses_and_their_eV_above_it_on_the_structures_mesh": [["Ta to 2 N and 4 Ta; F to 1 Ta (×2); N to 2 Ta", 0.0], ["Ta to 1 N and 2 Ta; F to 1 Ta; N to 2 Ta", 0.17], ["Ta to 2 N and 4 Ta; F to 1 Ta; F to 2 Ta; N to 2 Ta", 0.22]], "structure_Å": "Ta1 0.00 0.00 1.16; F2 0.94 1.76 1.41; F3 -0.33 -0.64 2.91; F4 2.20 -0.58 1.36; N5 -1.58 0.90 0.58; Ta(s) -1.19 -0.14 -1.30; Ta(s) 0.80 -2.82 -0.91; Ta(s) 0.83 2.51 -0.82; N(s) 0.88 0.43 -0.82; Ta(s) 3.05 -0.16 -0.45; N(s) -0.61 -1.72 0.11; Ta(s) -2.35 2.48 -0.49"}, "run_times": ["a search for a fragment's poses with the learned potential PET-MAD (101 atoms): 866 s on 16 vCPUs (Intel Xeon).", "relaxations with a learned potential, and not DFT (101 atoms): 21 s on one shared H100.", "rev-vdW-DF2 relaxation of a slab, 4 runs (96 to 101 atoms): 72 to 231 s each on 16 vCPUs (AMD EPYC).", "rev-vdW-DF2 single point on a slab, with a search for lower electronic states, 3 runs (96 to 101 atoms): 51 to 1,028 s each on 16 vCPUs (Intel Xeon).", "r²SCAN+rVV10 single point on a slab, with a search for lower electronic states, 2 runs (96 to 101 atoms): 493 to 514 s each on 16 vCPUs (Intel Xeon).", "optB88-vdW single point on a slab, with a search for lower electronic states, 2 runs (96 to 101 atoms): 78 to 187 s each on 16 vCPUs (AMD EPYC, Intel Xeon).", "RPBE single point on a slab, with a search for lower electronic states, 2 runs (96 to 101 atoms): 109 to 153 s each on 16 vCPUs (Intel Xeon).", "rev-vdW-DF2 force constants of an adsorbate by finite differences in the DFT code (101 atoms): 933 s on 16 vCPUs (Intel Xeon)."]}